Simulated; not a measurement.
{"formula": "La2PdCu3Ge4", "space_group": "P-4m2", "property": "relaxed structure and formation energy", "method": {"name": "r²SCAN", "program": "dft", "known_error": "On alloys and other crystals with few anions or none in our tests, it missed measured formation enthalpies by 0.05 eV per atom and volumes by 1.5% on average. Its competing phases and elements may have used any of our builds. Put on one zero, their energies agreed within 0.13 meV per atom in nine of ten, but about one magnetic run in fifty ended in another state."}, "notes": ["A learned potential took the relaxation's first steps, and DFT finished it. No distortion of lower symmetry was looked for, except any that an order of spins or orbitals brings, so the crystal may be unstable against one.", "The hull is built from a list of measured and predicted phases of these elements, in the same method. Most of those were relaxed by a learned potential and then loosely by DFT, which in a few left the potential's cell as it was.", "In our tests the cohesive energies of 22 transition metals missed by 0.4 eV per atom on average, and a compound carries its elements' errors in proportion.", "The states at the Fermi level are averaged over about 0.1 eV.", "A label such as Cu1 counts that element's sites, in the structure's order.", "The formation energy is relative to double hcp La, fcc Pd (ferromagnetic in r²SCAN, unlike the real metal; the moments lower that metal by about 10 meV per Pd atom), fcc Cu and diamond Ge.", "Our list of phases has no other structure of this formula, so none was compared."], "structure": {"cell": {"a": 4.298, "c": 10.006}, "sites": [["La", "2g", 0, 0.5, 0.2519], ["Pd", "1a", 0, 0, 0], ["Cu", "1b", 0.5, 0.5, 0], ["Cu", "2g", 0, 0.5, 0.6243], ["Ge", "1c", 0.5, 0.5, 0.5], ["Ge", "1d", 0, 0, 0.5], ["Ge", "2g", 0, 0.5, 0.8685]], "relaxed_in": "r²SCAN", "before_relaxation": {"source": "a calculated one from the Alexandria database", "space_group": "P-4m2", "cell": {"a": 4.31, "c": 10.133}, "sites": [["La", "2g", 0, 0.5, 0.2512], ["Pd", "1a", 0, 0, 0], ["Cu", "1b", 0.5, 0.5, 0], ["Cu", "2g", 0, 0.5, 0.6258], ["Ge", "1c", 0.5, 0.5, 0.5], ["Ge", "1d", 0, 0, 0.5], ["Ge", "2g", 0, 0.5, 0.8672]]}}, "values": {"formation_energy_eV_per_atom": -0.636, "energy_above_hull_meV_per_atom": 36, "cohesive_energy_eV_per_atom": 4.55, "band_gap_eV": 0.0, "states_at_fermi_level_per_eV_per_atom": 0.37, "unenhanced_sommerfeld_coefficient_mJ_per_K2_per_mol_of_atoms": 0.87, "density_g_per_cm3": 7.78, "volume_Å3_per_atom": 18.48, "magnetic_order": "none", "dimensions_of_bonding": 3, "is_polar": false, "nearest_neighbours_Å": {"Cu–Ge": 2.44, "Pd–Ge": 2.52, "La–Ge": 3.27}, "neighbours": {"La": "8 Ge (4 at 3.27 and 4 at 3.28 Å), 6 Cu (4 at 3.28 and 2 at 3.31 Å) and 2 Pd at 3.31 Å [1 more Ge at 3.84 Å]", "Pd": "4 Ge at 2.52 Å, 4 Cu at 3.04 Å and 4 La at 3.31 Å", "Cu1": "4 Ge at 2.52 Å, 4 Pd at 3.04 Å and 4 La at 3.31 Å", "Cu2": "5 Ge (1 at 2.44 and 4 at 2.48 Å) and 4 La at 3.28 Å", "Ge1 and Ge2": "4 Cu at 2.48 Å, 4 Ge at 3.04 Å and 4 La at 3.28 Å", "Ge3": "3 Cu (1 at 2.44 and 2 at 2.52 Å), 2 Pd at 2.52 Å and 4 La at 3.27 Å [1 more La at 3.84 Å]"}, "shortest_distances_of_other_pairs_Å": {"Cu–Cu": 3.93}, "lowest_mixture_of_other_formulas": [{"formula": "LaCu2Ge2", "space_group": "I4/mmm", "share_of_atoms": 0.75, "formation_energy_eV_per_atom": -0.601, "structure_is_from": "the Materials Project"}, {"formula": "LaPd2Ge2", "space_group": "I4/mmm", "share_of_atoms": 0.25, "formation_energy_eV_per_atom": -0.886, "structure_is_from": "the Materials Project"}], "energy_above_that_mixture_meV_per_atom": 36}, "notes_on_the_results": {"notes": ["No lower state came from starting with parallel spins."]}, "run_times": {"relaxation_and_ground_state": ["The learned potential PET-MAD, first guess at the structure, which DFT may not use (10 atoms): 11 s on 4 vCPUs (AMD EPYC).", "r²SCAN single point, 5 runs (10 atoms): from 12 s (192 k-points, light settings) to 27 s (192 k-points, spin-polarised, light settings) on 4 vCPUs (AMD EPYC), summing to 1.8 min.", "r²SCAN relaxation (10 atoms, 216 k-points, 5 steps): 13 s on 16 vCPUs (AMD EPYC).", "r²SCAN single point with band energies (10 atoms, 256 k-points, bands at 126 k-points): 14 s on 16 vCPUs (AMD EPYC).", "Together these used 15 vCPU-minutes."]}}